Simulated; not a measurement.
{"formula": "Cr2O3", "space_group": "R-3c", "property": "relaxed structure and ground state", "method": {"name": "AM05", "program": "VASP 6.6.1", "in_general": "The crystal is relaxed with density functional theory in VASP, a plane-wave PAW code, using AM05, a GGA functional, with spin. DFT starts from a learned potential's guess (PET-MAD or PET-OMat) where that lies near the starting structure, and from the starting structure too where the guess goes far. A few collinear magnetic orders are tried wherever a moment survives, and the relaxation keeps the starting symmetry unless such an order lowers it. All this is at 0 K, for perfectly ordered crystals, without zero-point energy, spin–orbit coupling, a Hubbard U or long-range dispersion forces. VASP gives the energies, forces and stresses, and our own optimiser moves the atoms and the cell, with the stress corrected for the finite cutoff."}, "structure": {"cell": {"a": 4.833, "c": 13.767}, "sites": [["Cr", "12c", 0, 0, 0.1568], ["O", "18e", 0.3162, 0, 0.25]], "relaxed_in": "AM05", "starting_structure": "a measured one from the Crystallography Open Database", "before_relaxation": {"space_group": "R-3c", "cell": {"a": 4.957, "c": 13.592}, "sites": [["Cr", "12c", 0, 0, 0.1525], ["O", "18e", 0.3057, 0, 0.25]]}}, "values": {"volume_Å3_per_atom": 9.28, "density_g_per_cm3": 5.44, "band_gap_eV": 1.25, "least_direct_gap_eV": 1.29, "magnetic_order": "antiferromagnetic", "net_spin_moment_μB_per_formula_unit": 0.0, "largest_atomic_spin_moment_μB": 2.09}, "measured": ["Measured at an unlisted temperature: a = 4.957 Å and c = 13.592 Å (Sawada, Materials Research Bulletin, 1994; COD 9015000). The relaxed volume is 3.7% smaller. In the measured cell, the relaxed fractional coordinates put every atom within 0.06 Å of its measured place."], "notes_on_the_results": {"notes": ["Relaxed Cr₂O₃: space group R-3c, 10 atoms in the primitive cell, 9.28 Å³ per atom, 5.44 g/cm³", "Neighbours: Cr has 6 O (3 at 1.94 and 3 at 2.00 Å) [CrO₆ octahedron, angles 83 to 95°]. O has 4 Cr (2 at 1.94 and 2 at 2.00 Å). The shortest Cr–Cr distance is 2.57 Å.", "Elemental O couldn't be calculated in AM05, so there is no formation energy.", "Magnetism: antiferromagnetic, with no net moment. Spins are opposed in all of the Cr–Cr pairs at 2.57 Å and in all at 2.80 Å. The spins form alternating (012) layers, 1.3 to 2.2 Å apart. The moments within atomic spheres, whose radii are about 0.4 of each atom's shortest bond and so grow with it, are Cr ±2.09 μB.", "This is the lowest state found from 12 collinear starts. On the structure relaxed from parallel spins, rougher runs with fewer k-points give the states these energies in meV per Cr, by the share of Cr–Cr pairs that are opposed: this order (all at 2.69 Å, all at 2.91 Å and none at 3.64 Å), −96; all at 2.69 Å, 2/3 at 2.91 Å and 1/3 at 3.64 Å, −66; all at 2.69 Å, half at 2.91 Å and half at 3.64 Å, −49; none at 2.69 Å, all at 2.91 Å and all at 3.64 Å, −36; parallel, 0. With each relaxed and with the full k-points, this state lies 160 meV per Cr below parallel spins. The list leaves out further states, from −31 up.", "Band gap (AM05): 1.25 eV, indirect, from a point near k = (0.22, 0.22, 0) to a point near k = (0.04, 0, 0.78). The least direct gap is 1.29 eV, at a point near k = (0.07, 0, 0.67). Here k is in the reciprocal axes of the conventional cell."]}, "run_times": {"this_calculation": ["VASP, AM05 single point, 10 runs (10 atoms): from 23 s (108 k-points, spin-polarised, light settings) to 91 s (6×6×6 k-mesh, spin-polarised) on 16 vCPUs, summing to 8.4 min.", "VASP, AM05 single point, 6 runs (20 atoms, spin-polarised, light settings): from 53 s (49 k-points) to 1.9 min (54 k-points) on 32 vCPUs, summing to 9.0 min.", "The learned potential PET-OMat, finite-difference Hessian to precondition DFT's relaxation, 6 runs: from 7 s (10 atoms) to 11 s (20 atoms) on 4 vCPUs (AMD EPYC), summing to 57 s.", "VASP, AM05 relaxation, 3 runs (10 atoms, spin-polarised): from 2.6 min (6×6×6 k-mesh, 3 steps) to 3.0 min (100 k-points, 4 steps) on 16 vCPUs, summing to 8.3 min.", "VASP, AM05 relaxation, 3 runs (20 atoms, spin-polarised): from 4.9 min (32 k-points, 6 steps) to 16 min (60 k-points, 8 steps) on 32 vCPUs (AMD EPYC), summing to 32 min.", "VASP, AM05 single point with band energies (10 atoms, 6×6×6 k-mesh, bands at 138 k-points, spin-polarised): 4.0 min on 16 vCPUs (AMD EPYC).", "Together these used 27 vCPU-hours."]}}